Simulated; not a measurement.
{"formula": "CsH2PO4", "space_group": "P2_1/m", "property": "the elastic constants, and the bulk, shear and Young's moduli", "method": {"name": "small strains, starting from the crystal as relaxed in rev-vdW-DF2", "program": "VASP 6.6.1", "run_in": "rev-vdW-DF2", "as_run": ["VASP strained the relaxed crystal, in rev-vdW-DF2."], "by_quantity": ["bulk modulus: rev-vdW-DF2, Hill's mean"], "in_general": "The cell is strained slightly along each independent direction, its atoms are relaxed, and the elastic constants are read from the stresses, in the ground state's own method and magnetic order. The moduli are Hill's means for a dense polycrystal at 0 K. They say how a perfect crystal gives at first, and nothing of when it yields or breaks. Our DFT code, VASP or ABINIT gives the forces and stresses, and our own scripts fit the constants to them. Outside our DFT code they also relax the atoms, and they correct VASP's stress for its cutoff.", "caveats": ["In the real crystal, the H of each of the shortest hydrogen bonds lies in one of two places at random. Here it lies midway between them."]}, "notes": ["VASP strained the relaxed crystal, in rev-vdW-DF2."], "caution": "Some of these results are doubtful; see the notes after them.", "values": {"bulk_modulus_in_GPa": 25, "shear_modulus_in_GPa": 11, "Young's_modulus_in_GPa": 30}, "structure": {"cell": {"a": 4.927, "b": 6.263, "c": 7.863, "beta": 108.55}, "sites": [["Cs", "2e", 0.4718, 0.25, 0.7362], ["H", "2a", 0, 0, 0], ["H", "2e", 0.6755, 0.25, 0.3553], ["P", "2e", 0.0279, 0.25, 0.2358], ["O", "2e", 0.3499, 0.25, 0.3223], ["O", "2e", 0.8933, 0.25, 0.3949], ["O", "4f", 0.0874, 0.5459, 0.8775]], "relaxed_in": "rev-vdW-DF2", "starting_structure": "a calculated one from the Materials Project"}, "notes_on_the_results": {"notes": ["Elastic constants in GPa (atoms relaxed under strains of about 1%, x along a and y in the plane of a and b): C₁₁ = 87.0, C₁₂ = 13.3, C₁₃ = 10.5, C₂₂ = 36.4, C₂₃ = 15.0, C₃₃ = 39.6, C₄₄ = 10.3, C₅₅ = 6.2, C₆₆ = 9.5, C₁₅ = 4.6, C₂₅ = 0.1, C₃₅ = 4.5, C₄₆ = −2.7.", "A polycrystal, by Hill's mean: bulk modulus 24.8 GPa, shear modulus 11.4 GPa, Young's modulus 29.7 GPa, Poisson's ratio 0.30. The crystal is so anisotropic that the mean is only a rough guide, since Reuss's and Voigt's bounds put the shear modulus between 9.3 and 13.5 GPa."]}, "run_times": {"this_calculation": ["The learned potential PET-OMat, finite-difference Hessian to precondition DFT's relaxation, 9 runs (16 atoms): 10 to 12 s each on 4 vCPUs (AMD EPYC), summing to 1.7 min.", "VASP, rev-vdW-DF2 relaxation in a fixed cell for the elastic constants, 9 runs (16 atoms, 72 k-points): from 2.3 min (3 steps) to 5.6 min (5 steps) on 32 vCPUs, summing to 36 min.", "Together these used 19 vCPU-hours."]}}